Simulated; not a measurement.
{"formula": "SrPaF6", "space_group": "Fm-3m", "property": "magnetic ground state among collinear orders", "method": {"name": "r²SCAN", "program": "dft", "known_error": "On compounds of Ce, Yb and the actinides in our tests, it told rightly whether a magnet has a net moment or is an antiferromagnet in 29 of 41, and gave moments to 30 of 43 that have no magnetic order. Its competing phases and elements may have used any of our builds. Put on one zero, their energies agreed within 0.13 meV per atom in nine of ten, but about one magnetic run in fifty ended in another state."}, "notes": ["The moments are spins alone, and a site's is that within a sphere whose radius is about 0.4 of its atom's shortest bond.", "The values with spin–orbit coupling rest on a further run, with no atom moved and the spins started along c. All the others leave it out.", "Few compounds of Pa have been made, so a missing competing phase is likelier than usual.", "A partly filled 5f shell has several states in r²SCAN, and a calculation can end in one that is up to 0.1 eV per atom above the lowest, with another gap and another ranking of the magnetic orders.", "The moments on protactinium are the spins alone, without the orbital moment, which opposes the spin and is usually as large or larger. The real moments on protactinium, and their order, may be quite different, or they may vanish.", "r²SCAN puts the filled 5f levels of protactinium too high and the empty ones too low, so the real gap may be much wider than r²SCAN's, as it was by 1.5 to 2 eV in our tests of three dioxides.", "With spin–orbit coupling a gap in r²SCAN is usually too narrow, so it needn't be nearer the real one than the gap without."], "caution": "Some of these results are doubtful; see the notes after them.", "structure": {"cell": {"a": 9.239}, "sites": [["Sr", "4a", 0, 0, 0], ["Pa", "4b", 0.5, 0.5, 0.5], ["F", "24e", 0.2616, 0, 0]], "relaxed_in": "r²SCAN", "starting_structure": "a calculated one from the Alexandria database"}, "values": {"magnetic_order": "ferromagnetic", "kind_of_order_is_decided_in_this_method": false, "net_moment_μB_per_formula_unit": 1.0, "magnetisation_T": 0.059, "site_moments_μB": {"Pa": 0.8}, "with_spin_orbit": {"sizes_of_spin_moments_μB": {"Pa": 0.75}, "net_spin_moment_μB_per_formula_unit": 0.95}, "without_it_on_the_same_k_points": {"sizes_of_spin_moments_μB": {"Pa": 0.8}, "net_spin_moment_μB_per_formula_unit": 1.0}, "list_of_orders": [{"order": "spins opposed in half of the Pa–Pa pairs at 6.53 Å", "energy_meV_per_magnetic_atom": 0.0}, {"order": "spins opposed in 2/3 of the Pa–Pa pairs at 6.53 Å", "energy_meV_per_magnetic_atom": 0.0}, {"order": "parallel spins", "energy_meV_per_magnetic_atom": 0}, {"order": "no moments", "energy_meV_per_magnetic_atom": 605}]}, "ground_state": {"method": "r²SCAN", "program": "dft", "energy_above_hull_meV_per_atom": 73}, "notes_on_the_results": {"notes": ["By their coarse meshes of k-points, the list's energies can be several meV off.", "The lowest orders that were compared lie within 1 meV per magnetic atom of each other, so in this method the crystal would order only below about 10 K, if at all, unless other pairs of spins couple more strongly.", "The magnetic order is undecided, since the lowest states are too close to rank with confidence. One of them has opposed spins and no net moment, and the values are for another.", "This is the lowest state found from four collinear starts. The list's distances and energies, per Pa, are from rougher runs with fewer k-points, on the structure relaxed from parallel spins. With the full k-points, and relaxed only where that promised a gain, the best other state lies within 0.1 meV per Pa of it. In the list, the state at +605 is a metal."]}}